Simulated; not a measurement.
{"formula": "KEuPSe4", "space_group": "P2_1/m", "property": "relaxed structure and ground state", "method": {"name": "optB86b-vdW", "program": "VASP 6.6.1", "in_general": "The crystal is relaxed with density functional theory in VASP, a plane-wave PAW code, using optB86b-vdW, a nonlocal van der Waals functional, with spin. DFT starts from a learned potential's guess (PET-MAD or PET-OMat) where that lies near the starting structure, and from the starting structure too where the guess goes far. A few collinear magnetic orders are tried wherever a moment survives, and the relaxation keeps the starting symmetry unless such an order lowers it. All this is at 0 K, for perfectly ordered crystals, without zero-point energy, spin–orbit coupling or a Hubbard U. VASP gives the energies, forces and stresses, and our own optimiser moves the atoms and the cell, with the stress corrected for the finite cutoff.", "caveats": ["The ground state's runs didn't search the filling of the open d or f shell, so a state of lower energy, perhaps with a gap, may have been missed."]}, "caution": "Some of these results are doubtful; see the notes after them.", "structure": {"cell": {"a": 6.798, "b": 6.898, "c": 9.011, "beta": 108.02}, "sites": [["K", "2e", 0.2346, 0.25, 0.4317], ["Eu", "2e", 0.2701, 0.25, 0.9508], ["P", "2e", 0.7014, 0.25, 0.8068], ["Se", "2e", 0.8831, 0.25, 0.062], ["Se", "2e", 0.9021, 0.25, 0.6522], ["Se", "4f", 0.4885, 0.5075, 0.7623]], "relaxed_in": "optB86b-vdW", "starting_structure": "a measured one from the Crystallography Open Database", "before_relaxation": {"space_group": "P2_1/m", "cell": {"a": 6.847, "b": 6.952, "c": 9.044, "beta": 107.68}, "sites": [["K", "2e", 0.2265, 0.25, 0.4305], ["Eu", "2e", 0.2713, 0.25, 0.9525], ["P", "2e", 0.6985, 0.25, 0.8037], ["Se", "2e", 0.8702, 0.25, 0.0529], ["Se", "2e", 0.9007, 0.25, 0.655], ["Se", "4f", 0.4951, 0.5018, 0.7558]]}}, "values": {"volume_Å3_per_atom": 28.7, "density_g_per_cm3": 4.45, "formation_energy_eV_per_atom": -0.997, "band_gap_eV": 0.0, "magnetic_order": "ferromagnetic", "net_spin_moment_μB_per_formula_unit": 6.92, "largest_atomic_spin_moment_μB": 6.74}, "measured": ["Measured at 173 K: a = 6.847 Å, b = 6.952 Å, c = 9.044 Å and β = 107.68° (Aitken et al., Inorganic Chemistry, 2000; COD 4320829). The relaxed volume is 2.0% smaller. In the measured cell, the relaxed fractional coordinates put every atom within 0.11 Å of its measured place."], "notes_on_the_results": {"notes": ["Relaxed KEuPSe₄: space group P2_1/m, 14 atoms in the primitive cell, 28.70 Å³ per atom, 4.45 g/cm³", "Neighbours: K has 8 Se at 3.38 to 3.59 Å. Eu has 8 Se (6 at 3.05 to 3.13 and 2 at 3.59 Å) [1 more Se at 3.97 Å]. P has 4 Se (1 at 2.23 and 3 at 2.25 Å). Se1 has 1 P at 2.25 Å, 3 Eu (1 at 3.09 and 2 at 3.59 Å) and 1 K at 3.45 Å. Se2 has 1 P at 2.23 Å, 1 Eu at 3.05 Å and 3 K (1 at 3.44 and 2 at 3.59 Å). Se3 has 1 P at 2.25 Å, 2 Eu at 3.09 and 3.13 Å and 2 K at 3.38 and 3.44 Å. The shortest Eu–P distance is 3.55 Å and K–P 3.86 Å.", "DFT ends in this structure both from the starting structure and from a learned potential's guess.", "Formation energy: −0.997 eV per atom, from bcc K (space group Im-3m), bcc Eu (space group Im-3m, antiferromagnetic in optB86b-vdW), black P (space group Cmce; measured enthalpies usually start from red P or else from white P, which lies higher) and trigonal Se (space group P3_121).", "Magnetism: undecided, since the lowest states are too close to rank with confidence. One has opposed spins and no net moment, and the results here are for another, which is ferromagnetic, with a net moment of 6.92 μB per formula unit (μ₀M = 0.401 T). The pairs that Se bridges at over 140° are Eu–Se–Eu at 6.80 Å (148°) and 6.90 Å (147°). The moments within atomic spheres, whose radii are about 0.4 of each atom's shortest bond and so grow with it, are Eu 6.74 μB.", "No state is clearly lower than this one, of those found from ten collinear starts. On the structure relaxed from parallel spins, rougher runs with fewer k-points give the states these energies in meV per Eu, by the share of Eu–Eu pairs that are opposed: none at 4.55 Å, all at 5.31 Å, all at 6.80 Å, none at 6.90 Å and none at 8.54 Å, −1.5; none at 4.55 Å, all at 5.31 Å, all at 6.80 Å, none at 6.90 Å and all at 8.54 Å, −1.1; half at 4.55 Å, half at 5.31 Å, none at 6.80 Å, all at 6.90 Å and half at 8.54 Å, −0.9; none at 4.55 Å, none at 5.31 Å, none at 6.80 Å, none at 6.90 Å and all at 8.54 Å, −0.4; parallel, 0; half at 4.55 Å, half at 5.31 Å, all at 6.80 Å, all at 6.90 Å and half at 8.54 Å, +1.8. With each relaxed and with the full k-points, the best other state lies 2.7 meV per Eu lower. That is within these runs' error, and here parallel spins are shown. The list leaves out further states, from +1.3 up.", "Band gap (optB86b-vdW): none, as the valence and conduction bands overlap, by at least 0.21 eV. The density of states at the Fermi level, averaged over about 0.1 eV, is 0.55 per eV per atom. Its spin polarisation is 74%, in favour of the majority spin. It isn't a half-metal: the minority spin has a gap of 1.23 eV, but the Fermi level lies 0.28 eV above it. But optB86b-vdW puts europium's filled 4f states too high, which often closes a gap, and makes what is said of the two spins unreliable. The electrons here nearly fill whole bands, so the real crystal may well be a semiconductor."], "on_the_method": {"caveats": ["The density of states at the Fermi level, averaged over about 0.1 eV, is 0.55 per eV per atom. Its spin polarisation is 74%, in favour of the majority spin. It isn't a half-metal: the minority spin has a gap of 1.23 eV, but the Fermi level lies 0.28 eV above it. But optB86b-vdW puts europium's filled 4f states too high, which often closes a gap, and makes what is said of the two spins unreliable."]}}, "run_times": {"this_calculation": ["VASP, optB86b-vdW single point, 11 runs (14 atoms, spin-polarised): from 1.8 min (12 k-points, light settings) to 22 min (72 k-points, light settings) on 16 vCPUs, summing to 81 min.", "VASP, optB86b-vdW single point, 9 runs (28 atoms, spin-polarised): from 4.6 min (30 k-points, light settings) to 26 min (63 k-points) on 32 vCPUs, summing to 96 min.", "The learned potential PET-OMat, finite-difference Hessian to precondition DFT's relaxation, 3 runs: from 9 s (14 atoms) to 24 s (28 atoms) on 4 vCPUs, summing to 42 s.", "VASP, optB86b-vdW relaxation, 2 runs (14 atoms, spin-polarised): 22 min (24 k-points, 5 steps) and 55 min (54 k-points, 7 steps) on 16 vCPUs.", "VASP, optB86b-vdW relaxation (28 atoms, 36 k-points, spin-polarised, 5 steps): 78 min on 32 vCPUs (AMD EPYC).", "VASP, optB86b-vdW single point with band energies (14 atoms, 126 k-points, bands at 157 k-points, spin-polarised): 27 min on 16 vCPUs (AMD EPYC).", "Together these used 142 vCPU-hours."]}}